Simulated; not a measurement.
{"formula": "La3ONS2", "space_group": "C2/m", "property": "point defect", "of": {"defect": "S vacancy", "site": ["S", "4i", 0.369, 0, 0.5235]}, "method": {"name": "DD-RSH-CAM supercell at one k-point, with the atoms held where r²SCAN left them after a search in PBEsol, and corrected for its size", "program": "VASP 6.6.1, with our DFT code for the band gap and the permittivities, and pydefect 0.10.1 for the correction", "known_error": "Seven anion vacancies' levels were 0.2 eV from measured ones on average."}, "notes": ["Only the nearest neighbours are listed, so longer bonds may be left out.", "In our tests on nine oxides of Zn, Cd or main-group metals, DD-RSH-CAM's gap was always wider than the measured one, by 0.7 eV on average. So this gap may be too wide, and levels may lie nearer one edge or both than is given.", "The remaining notes are on the crystal's structure and ground state.", "The gap in r²SCAN is typically 20 to 30% too narrow, by our tests."], "caution": "Some of these results are doubtful; see the notes after them.", "structure": {"cell": {"a": 15.88, "b": 4.091, "c": 10.07, "beta": 97.78}, "sites": [["La", "4i", 0.0447, 0, 0.2696], ["La", "4i", 0.2014, 0, 0.6706], ["La", "4i", 0.3854, 0, 0.0481], ["O", "4i", 0.4663, 0, 0.8565], ["N", "4i", 0.1013, 0, 0.8105], ["S", "4i", 0.2108, 0, 0.1552], ["S", "4i", 0.369, 0, 0.5235]], "relaxed_in": "r²SCAN", "starting_structure": "a calculated one, made by putting other elements into a structure from the Materials Project or the Crystallography Open Database and relaxing it with the learned potential PET-OMat"}, "values": {"host_band_gap_eV": 3.42, "stable_charges": [2, 1, 0], "further_charges_may_be_stable": true, "transition_levels": [{"charges": "+2/+1", "above_valence_band_eV": 2.0, "below_conduction_band_eV": 1.41}, {"charges": "+1/0", "above_valence_band_eV": 2.91, "below_conduction_band_eV": 0.5}]}, "ground_state": {"method": "r²SCAN", "program": "our DFT code", "energy_above_hull_meV_per_atom": 4, "magnetic_order": "none"}, "notes_on_the_results": {"notes": ["Charges from +2 to 0 were calculated, in a supercell of 56 atoms whose images lie 10.0 Å apart. There, at one mean-value k-point, away from Γ, VASP relaxed seven defect structures with PBEsol, and then, with r²SCAN, the best at each charge that the defect held. A relaxation stops, often at its first step in the second functional, once it is predicted to gain under 4 meV more in the first or 8 meV in the second, and that gain is counted. One that runs out of steps may have up to 50 meV left. The size correction (after Kumagai and Oba) uses a static permittivity of 15.0 to 19.7 by axis. Of two sites it is on the one that is lowest at a charge of +2, by 0.17 eV in PBEsol. Its other charges were started only there, and on another site its levels may differ.", "VASP then ran DD-RSH-CAM on three of the defect's structures and on the perfect cell, with the atoms held. Those are the states that were stable in r²SCAN or might become so, and the hybrid hasn't tested any other charge. The valence-band top is the perfect cell's highest level, moved by r²SCAN's step from its k-point to the true top, and the gap of 3.4 eV is DD-RSH-CAM's by our DFT code. DD-RSH-CAM's share of exact exchange falls from 100% at short range to 18% at long range, which is the inverse of the crystal's electronic permittivity, and is half way between at 0.4 Å.", "As the Fermi level rises through the gap, the defect's charge goes from +2 to +1, then 0. (+2/+1) lies 2.00 eV above the valence-band top and 1.41 eV below the conduction-band bottom. (+1/0) lies 2.91 eV above the valence-band top and 0.50 eV below the conduction-band bottom. No negative state was found to be stable in the gap.", "Counting from the valence-band top, the study from r²SCAN's energies, in HSE06's gap of 2.9 eV, has (+2/+1) at 1.73 eV; (+1/0) at 2.68 eV. That puts (+2/+1) 1.20 eV and (+1/0) 0.24 eV below HSE06's conduction-band bottom.", "At a charge of +2, one S atom nearby moves 1.0 Å towards the site, and then has 6 La at 3.10 to 3.68 Å, 1 O at 3.67 Å and 2 N at 3.69 Å. At a charge of +1, with one unpaired electron and 53% of the atoms' spin on three La, its 5 nearest La (at first 2.94 to 3.22 Å away) move about 0.05 Å outwards, and its nearest O (at first 3.50 Å away) moves about 0.05 Å inwards. At a charge of 0, its 5 nearest La (at first 2.94 to 3.22 Å away) move by under 0.05 Å on average, and its nearest O (at first 3.50 Å away) moves about 0.05 Å inwards.", "Much of the conduction-band bottom lies on La, whose 4f levels r²SCAN misplaces, so the defect's levels are less sure than usual. No run was made at a negative charge, since the search stops where PBEsol shows no level of the defect's own for more electrons, so such a state isn't ruled out."]}, "run_times": {"this_property": ["Our DFT code, r²SCAN DFPT permittivity and Born charges with their ground state (14 atoms, 60 k-points, further k-points of its own for the field's response): 32 s on 16 vCPUs (AMD EPYC).", "Our DFT code, RPA@r²SCAN dielectric matrix at one q-point with its ground state (14 atoms, 3 k-points, 1,352 empty bands, 150 eV screening cutoff): 25 s on 16 vCPUs (Intel Xeon).", "Our DFT code, DD-RSH-CAM single point (14 atoms, 36 k-points): 2.2 min on 16 vCPUs (Intel Xeon).", "Our DFT code, DD-RSH-CAM's screened stand-in single point with band energies (14 atoms, 36 k-points, bands at 3 k-points): 3.1 min on 16 vCPUs (Intel Xeon).", "Our DFT code, r²SCAN single point (14 atoms, 36 k-points): 15 s on 4 vCPUs (Intel Xeon).", "Our DFT code, HSE06 single point with band energies (14 atoms, 36 k-points, bands at 3 k-points): 3.4 min on 16 vCPUs (Intel Xeon).", "Our DFT code, r²SCAN single point with band energies (14 atoms, 60 k-points, bands at 4 k-points): 25 s on 4 vCPUs (Intel Xeon).", "Our DFT code, r²SCAN DFPT Γ-point phonons, permittivity and Born charges with their ground state (14 atoms, 60 k-points, further k-points of its own for the field's response): 52 s on 16 vCPUs (AMD EPYC).", "pydefect, finite-size charge corrections, 9 runs: 2 to 3 s each on 4 vCPUs, summing to 20 s.", "Its runs, timed or not, include those on the perfect crystal, and the semilocal search for the defect's structures."]}}